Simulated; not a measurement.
{"material": "amorphous Zr₃₃Ti₃₀Hf₂₃Al₁₄ oxide", "nominal_atomic_percent": {"Al": 4.78, "Hf": 7.85, "O": 65.87, "Ti": 10.24, "Zr": 11.26}, "how_its_cells_were_made": "The learned potential PET-MAD-S 1.6 cooled 6 melts of about 98 atoms (starting temperature 3600 to 4300 K) at 80 to 95 K/ps, with its pressure corrected to DFT's, to 45% of their starting temperature, and then to 300 K in a few ps. VASP, in r²SCAN+rVV10 without spin, then relaxed each glass's atoms and volume at 0 K. Springs kept the hot anions from pairing. So fast a quench leaves more disorder than a real glass has, and the composition may really crystallise or unmix.", "cell": "Number 5 of 6. One cell's values scatter about the glass's.", "atoms_in_the_cell": {"Al": 6, "Hf": 7, "O": 65, "Ti": 10, "Zr": 11}, "structure": {"method": "A learned potential's quench, last relaxed in r²SCAN+rVV10 by our DFT code.", "cubic_cell_side_angstrom": 10.553, "positions_angstrom": {"Al": [[6.12, 3.18, 5.14], [3.58, 2.18, 1.66], [2.75, 0.22, 4.39], [7.12, 9.83, 8.02], [0.95, 7.73, 10.07], [1.93, 7.84, 7.55]], "Hf": [[4.12, 1.36, 9.27], [2.74, 2.7, 6.48], [7.38, 2.51, 7.86], [1.06, 2.5, 3.45], [6.44, 2.12, 1.98], [2.61, 4.95, 8.51], [5.26, 5.7, 6.57]], "O": [[1.15, 4.14, 6.87], [2.79, 1.29, 0.31], [4.84, 7.07, 0.29], [6.26, 8.59, 8.96], [7.0, 6.89, 6.35], [0.03, 2.48, 1.6], [0.42, 4.69, 3.0], [0.91, 8.94, 8.5], [3.34, 3.04, 8.51], [9.95, 0.0, 6.0], [1.41, 6.57, 8.71], [6.87, 1.64, 5.89], [1.02, 9.69, 1.26], [8.64, 8.61, 8.11], [1.84, 7.12, 5.94], [3.53, 0.77, 7.35], [9.83, 7.74, 0.13], [8.64, 6.11, 2.82], [7.36, 8.91, 0.82], [2.71, 0.91, 2.76], [2.66, 8.16, 10.54], [9.82, 3.04, 4.26], [4.63, 5.19, 1.97], [4.55, 7.33, 5.4], [9.12, 2.67, 6.69], [3.6, 8.17, 7.87], [8.99, 3.14, 9.09], [1.16, 6.49, 1.11], [3.03, 5.07, 10.55], [9.63, 4.91, 0.73], [4.32, 10.27, 4.92], [6.33, 9.64, 6.46], [5.9, 1.03, 8.31], [0.94, 3.94, 9.42], [8.62, 5.96, 8.64], [5.55, 0.23, 2.07], [1.82, 1.48, 5.15], [0.88, 1.63, 7.8], [10.41, 0.66, 3.52], [6.46, 8.27, 3.48], [4.56, 2.37, 5.66], [1.83, 9.32, 4.65], [7.07, 5.96, 0.1], [9.8, 5.76, 5.98], [4.71, 2.71, 3.01], [0.4, 7.28, 3.71], [9.99, 0.46, 9.99], [8.93, 8.16, 5.46], [2.84, 6.13, 3.61], [8.25, 0.59, 8.08], [3.43, 8.47, 2.64], [7.57, 3.58, 1.16], [4.71, 5.73, 8.61], [6.59, 3.79, 9.31], [4.96, 2.61, 0.47], [7.87, 10.18, 4.26], [2.46, 3.47, 2.08], [2.32, 3.83, 4.59], [3.48, 4.79, 6.64], [5.29, 4.74, 4.63], [6.53, 4.06, 6.67], [7.29, 2.95, 3.72], [4.28, 10.0, 10.05], [8.03, 0.83, 1.89], [9.4, 8.9, 2.51]], "Ti": [[3.93, 4.39, 3.49], [4.47, 8.26, 9.43], [9.98, 7.15, 2.13], [8.72, 6.85, 6.93], [8.26, 4.56, 10.03], [3.13, 7.8, 4.5], [7.02, 9.7, 2.38], [5.07, 0.6, 6.29], [10.52, 3.14, 7.91], [7.11, 8.59, 5.09]], "Zr": [[1.06, 4.35, 0.8], [7.93, 7.67, 9.94], [10.0, 0.44, 1.36], [10.2, 10.48, 8.1], [5.28, 4.94, 10.46], [8.91, 4.16, 2.67], [2.92, 9.94, 1.17], [3.25, 6.74, 1.52], [0.94, 5.52, 4.92], [10.3, 9.25, 4.35], [8.82, 1.41, 5.04]]}}, "density": {"method": "The volume that VASP's r²SCAN+rVV10 gave after the learned potential's quench.", "known_error": "It was 4% from the measured density (root mean square) in 45 oxide glasses and dense films.", "g_per_cm3": 5.56}, "thermal_conductivity": {"method": "Calculated by the harmonic theory of Allen and Feldman, in r²SCAN+rVV10 without spin, by our plane-wave PAW DFT code. That relaxed the cell's atoms again at its volume, to 0.003 eV/Å, and found its force constants by perturbation theory, at 500 eV and Γ. They were interpolated to 4×4×4 wavevectors, with the long-ranged forces of the Born charges. A mode's diffusivity sums its couplings to the others by the heat flux, and we gave that sum's delta function a Gaussian's standard deviation of 1.3 meV, which is four spacings of the lower half of the modes. The modes have Bose–Einstein statistics, and the structure is frozen at every temperature. Anharmonicity, the long free paths of sound waves, any electrons' heat and a film's interfaces are left out.", "known_error": "It usually reads low, and it failed its check on films. For about 55 bulk oxide glasses at room temperature, it gave a median 0.8 of the measured value, and 0.65 to 1.1 for eight in ten. About a quarter of those were measured as diffusivities, which we multiplied by our own heat capacities. For 19 oxide and nitride films the median was 0.8 too, but that range was 0.5 to 1.6, and it predicted the changes between one laboratory's films no better than assuming none. In–Zn and In–Ga–Zn oxides read 0.45 to 0.75, and no oxide of Hf or Zr could be checked. Other temperatures are nearly unchecked, and the cold values can be much lower still, as Si₃N₄'s was at 100 K.", "cautions": ["Some of these results are doubtful; see the notes after them."], "at_300_k_w_per_m_k": 1.0, "along_x_y_and_z_at_300_k_w_per_m_k": [0.929, 0.962, 1.11], "by_temperature_w_per_m_k": {"100 K": 0.446, "150 K": 0.648, "200 K": 0.803, "250 K": 0.917, "300 K": 1.0, "400 K": 1.11, "500 K": 1.17, "600 K": 1.2}, "notes_on_the_results": {"cautions": ["In this cell, some interpolated modes away from Γ are imaginary, and are left out."]}}, "dielectric_response": {"method": "Perturbation theory in r²SCAN+rVV10 by our DFT code, on a shifted 2×2×2 mesh, with the ions' part from the harmonic modes at Γ. One soft mode can dominate that part in a cell.", "known_error": "These weren't themselves checked against measurements. In 356 oxide cells both constants were a median 2% above those of a method in VASP, whose static constant erred by about 25% against measured oxides. That one was 1.6 to 1.8 times too high for five of nine films with much La or Zr, and only 0.4 to 0.6 of the four highest measured constants, those of Nb₂O₅, SrTa₂O₆, LaLuO₃ and a bismuth borate.", "electronic_dielectric_constant": 4.51, "static_dielectric_constant": 20.3, "mean_born_charges_e": {"Al": 3.03, "Hf": 5.06, "O": -2.45, "Ti": 4.79, "Zr": 5.24}}, "run_times": ["r²SCAN+rVV10 relaxation, perturbation theory with a field and Allen–Feldman sums in our DFT code (99 atoms): 583 s on 16 vCPUs (Intel Xeon)."]}